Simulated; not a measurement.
{"formula": "Na3HoSc2Se6", "space_group": "C2/m", "property": "band gap", "method": {"name": "HSE06, without phonons or spin–orbit coupling", "program": "our DFT code", "known_error": "In our tests on six semiconductors with 4f electrons in the core, HSE06's gap was narrower than the measured one, mostly an edge of absorption, by 0.35 eV on average and by up to 0.6."}, "notes": ["HSE06's band edges were sought on its k-mesh, at points where the ground state's bands lie at or near their edges, and where its own levels pointed to a narrower gap. So a place that symmetry doesn't fix is usually taken from those bands, and is only rough.", "Real 4f levels can lie within the gap, and absorb light below it.", "Coordinates of k are in the reciprocal axes of the conventional cell.", "The remaining notes are on the crystal's structure and ground state.", "Ho is calculated as trivalent, with its 4f electrons held in the core, so their moment and levels are left out. Its PAW file is pslibrary's, regenerated with an added f projector that was set by agreement with VASP."], "values": {"band_gap_eV": 2.35, "gap_type": "indirect", "valence_top_at": "Γ", "conduction_bottom_at": "zone-boundary point k = (0, 1, 0)", "least_direct_gap_eV": 2.97, "least_direct_gap_at": "near k = (0.01, 0.75, 0)"}, "structure": {"cell": {"a": 6.907, "b": 11.966, "c": 7.268, "beta": 108.5}, "sites": [["Na", "2a", 0, 0, 0], ["Na", "4g", 0, 0.3354, 0], ["Ho", "2d", 0, 0.5, 0.5], ["Sc", "4h", 0, 0.167, 0.5], ["Se", "4i", 0.2305, 0, 0.723], ["Se", "8j", 0.2464, 0.3281, 0.7228]], "relaxed_in": "r²SCAN", "starting_structure": "a calculated one from the Alexandria database"}, "ground_state": {"method": "r²SCAN", "program": "our DFT code", "energy_above_hull_meV_per_atom": 5, "band_gap_eV": 1.82, "magnetic_order_without_4f_moments": "none"}, "run_times": {"this_property": ["Our DFT code, HSE06 single point with band energies (12 atoms, 36 k-points, bands at 4 k-points): 66 s on 16 vCPUs (AMD EPYC)."]}}